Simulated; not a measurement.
{"formula": "Mg5AuZn2", "space_group": "I4/mcm", "property": "optical response and colour of a metal", "method": {"name": "r²SCAN", "program": "dft", "known_error": "In our tests on 21 metals, its reflectance near 633 nm missed the measured one by 4 percentage points in the median, but by 19 to 28 in copper, TiN and AuAl₂, and in an earlier test by 38 in VN."}, "notes": ["The spectrum is that of independent particles, without local fields or spin–orbit coupling. The free electrons' damping isn't calculated, but taken as 0.1 eV. The transitions between bands are smeared by 0.1 eV, and their lifetimes, which would smooth peaks and dips, are left out.", "A reflectance is a flat surface's at normal incidence, and the colour is that of its mirror reflection in daylight. They and ε are means over polarisations. The film is free-standing and has that mean ε, and the sunlight is AM1.5G. The sphere is far smaller than the wavelength, and a value for a range is a mean over photon energy.", "The lowest plasmon is taken as the first energy at which ε₁ rises through zero with an ε₂ under 2, or under 5 if that zero is sharp. The strongest peak of energy loss can lie far higher. Over 8 eV ε₁ often grazes zero, so the plasmon can be many eV wide, and another zero could have counted. Its energy hasn't been tested against measurement."], "values": {"unscreened_plasma_energy_of_free_electrons_eV": 5.24, "polarisation_of_plasmon_and_onset": "none, as they are those of the mean ε", "lowest_plasmon_eV": 11.12, "interband_onset_eV": null, "reflectance_percent": {"450 nm": 81, "550 nm": 85, "633 nm": 87, "650 nm": 87}, "permittivity_at_633_nm": {"ε1": -29, "ε2": 13}, "interband_ε2": {"0.5 eV": 186, "0.75 eV": 113, "1 eV": 74, "1.25 eV": 65, "1.5 eV": 32, "2 eV": 12, "3 eV": 5.4, "5 eV": 1.6}, "plasmonic_quality_−ε1/ε2_at_633_nm": 2.2, "colour_CIELAB": {"L*": 94, "a*": 0, "b*": 2, "C*": 2}, "sunlight_absorbed_by_an_opaque_piece_percent": 15, "daylight_through_a_10_nm_film_percent": 22, "width_of_hyperbolic_range_eV": 0.0, "absorption_of_a_small_sphere_in_water_um2_per_um3": {"400 to 700 nm": 8.3, "700 to 1350 nm": 1.4}, "mean_interband_ε2_from_800_to_2500_nm": 88}, "structure": {"cell": {"a": 6.953, "c": 12.6}, "sites": [["Mg", "4c", 0, 0, 0], ["Mg", "16l", 0.1701, 0.6701, 0.1509], ["Au", "4a", 0, 0, 0.25], ["Zn", "8h", 0.3751, 0.8751, 0]], "relaxed_in": "r²SCAN", "starting_structure": "a calculated one from the Alexandria database"}, "ground_state": {"method": "r²SCAN", "program": "dft", "energy_above_hull_meV_per_atom": 56, "magnetic_order": "none"}, "notes_on_the_results": {"notes": ["The free electrons' plasma energy is 5.24 eV (5.2 across c and 5.3 along c). With the transitions between bands, the lowest plasmon lies at 11.12 eV, where the mean ε₁ rises through zero and ε₂, with the free electrons' part, is 0.58.", "The mean ε₂ of the transitions between bands is already over 1 at 0.3 eV, the lowest energy that is looked at, so no onset is given. A clear window, in which it stays under 1 just above the plasmon, is looked for only where the plasmon lies under 5 eV.", "At 633 nm, depending on the polarisation, it reflects 88% across c and 83% along c, a contrast of 5 points.", "The absorption of a small sphere of it in water has no strong, clear peak between 0.5 and 5 eV, but rises to 332 μm² per μm³ by 5 eV. The sphere's plasmon needs ε₁ near −3.5 and a small ε₂."]}, "run_times": {"this_property": ["r²SCAN single point with independent-particle optics (16 atoms, 200 k-points, 100-point k-mesh for the optics, 186 bands, k·p interpolation between the k-points): 1.7 min on 4 vCPUs (AMD EPYC)."]}}